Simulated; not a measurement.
{"series": "Capture at the levels of B_C–Sn_C in diamond", "what_changes": "the charge", "about": "These values are gathered from the members' own records, and the series may have further members that aren't given here. A pair of members is compared in the methods that have both. The methods disagree on it if two put it in opposite orders, each by more than any stated margin, and it's otherwise too close to tell if one is within that margin. Signs are counted likewise. A percentage is null where the mean size is within the margin. Agreement between methods doesn't show that they're right.", "quantities": [{"quantity": "the level above the valence band, in eV", "methods_and_checks": ["DFT, in supercells of 120 to 224 sites, with the screened hybrid HSE06, r²SCAN with 1/ε∞ of exact exchange (DD-r²SCAN), the middle-range hybrid HISS and plain r²SCAN. Each has its own band edges and its own curves, along the line between the two charges' minima. A small v is a vacancy. HSE06's levels passed their lab check, missing 55 measured ones, mostly in Si, Ge and GaN, by 0.13 eV on average (10% of the gap), while HISS's and r²SCAN's failed it. HSE06's differences within a host missed by 0.14 eV, nearly their own mean size, its only three in oxides were about 0.4 eV too shallow, and no gate oxide or silicon nitride was checked."], "members": [{"member": "(+1/0)", "HSE06": 1.27, "DD-r²SCAN": 1.33, "HISS": 1.51, "r²SCAN": 0.8}, {"member": "(0/-1)", "note": "Its own record has further notes.", "HSE06": 2.44, "DD-r²SCAN": 2.61, "HISS": 2.78, "r²SCAN": 2.02}], "agreement": {"margin": 0.03, "all methods": {"on_each_member's_sign": {"agree": 2, "disagree": 0}, "on_each_pair's_order": {"agree": 1, "disagree": 0}}, "DD-r²SCAN against HSE06": {"on_each_member's_sign": {"agree": 2, "disagree": 0}, "on_each_pair's_order": {"agree": 1, "disagree": 0}, "mean_difference": 0.115, "mean_absolute_difference_as_percent_of_the_mean_size": 6.2, "mean_absolute_difference_in_changes_between_members_as_percent_of_their_mean_size": 9.4}, "HISS against HSE06": {"on_each_member's_sign": {"agree": 2, "disagree": 0}, "on_each_pair's_order": {"agree": 1, "disagree": 0}, "mean_difference": 0.29, "mean_absolute_difference_as_percent_of_the_mean_size": 15.6, "mean_absolute_difference_in_changes_between_members_as_percent_of_their_mean_size": 8.5}, "r²SCAN against HSE06": {"on_each_member's_sign": {"agree": 2, "disagree": 0}, "on_each_pair's_order": {"agree": 1, "disagree": 0}, "mean_difference": -0.445, "mean_absolute_difference_as_percent_of_the_mean_size": 24.0, "mean_absolute_difference_in_changes_between_members_as_percent_of_their_mean_size": 4.3}}}, {"quantity": "the mean of the two charges' relaxation energies, in eV", "methods_and_checks": ["DFT, in supercells of 120 to 224 sites, with the screened hybrid HSE06, r²SCAN with 1/ε∞ of exact exchange (DD-r²SCAN), the middle-range hybrid HISS and plain r²SCAN. Each has its own band edges and its own curves, along the line between the two charges' minima. A small v is a vacancy. These missed their lab check: 20 in HSE06, mostly in GaN, were too large by 0.17 eV on average (53% of their mean), as an offset and not a factor, though changes within a host were good to 28%."], "members": [{"member": "(+1/0)", "HSE06": 0.44, "DD-r²SCAN": 0.44, "HISS": 0.5, "r²SCAN": 0.37}, {"member": "(0/-1)", "note": "Its own record has further notes.", "HSE06": 0.33, "DD-r²SCAN": 0.34, "HISS": 0.36, "r²SCAN": 0.31}], "agreement": {"margin": 0.03, "all methods": {"on_each_member's_sign": {"agree": 2, "disagree": 0}, "on_each_pair's_order": {"agree": 1, "disagree": 0}}, "DD-r²SCAN against HSE06": {"on_each_member's_sign": {"agree": 2, "disagree": 0}, "on_each_pair's_order": {"agree": 1, "disagree": 0}, "mean_difference": 0.005, "mean_absolute_difference_as_percent_of_the_mean_size": 1.3, "mean_absolute_difference_in_changes_between_members_as_percent_of_their_mean_size": 9.1}, "HISS against HSE06": {"on_each_member's_sign": {"agree": 2, "disagree": 0}, "on_each_pair's_order": {"agree": 1, "disagree": 0}, "mean_difference": 0.045, "mean_absolute_difference_as_percent_of_the_mean_size": 11.7, "mean_absolute_difference_in_changes_between_members_as_percent_of_their_mean_size": 27.3}, "r²SCAN against HSE06": {"on_each_member's_sign": {"agree": 2, "disagree": 0}, "on_each_pair's_order": {"agree": 1, "disagree": 0}, "mean_difference": -0.045, "mean_absolute_difference_as_percent_of_the_mean_size": 11.7, "mean_absolute_difference_in_changes_between_members_as_percent_of_their_mean_size": 45.5}}}]}